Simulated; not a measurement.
{"step": "Si3H8* → SiH3SiH2SiH2* + H*", "covered_by": "(EtCp)*, 3 in the cell, or 1.9 a nm²", "abbreviations": {"EtCp": "ethylcyclopentadienyl, C7H9"}, "face": "CoSi(100)", "about": "Part of a network of reactions for the thermal atomic layer deposition of CoSi on itself. The slab was cut from the crystal at rev-vdW-DF2's lattice (a = 4.419 Å), and is 7.5 Å thick, with its lowest 50% of atoms held and Co and Si outermost. In rev-vdW-DF2 it had the lowest surface energy, by only 1 to 3%, of 29 endings of 6 low-index faces that aren't polar, each in its smallest cell, at chemical potentials midway between those of the film's equilibria with its two neighbouring solids. In rev-vdW-DF2's tests of this slab with Cl, CO and an adatom, a finer k-mesh than the energies' moved an energy of adsorption by up to 0.008 eV (0.5%), a wider cell (where the site was the same) by 0.005 eV (0.3%), and more held layers by 0.01 eV (0.7%), where the percentages are of those energies' mean size. The clean slab has no moment in rev-vdW-DF2, but r²SCAN+rVV10 has a magnetic state that is 20 meV an atom lower, which isn't used.", "method": "Plane-wave PAW DFT in our DFT code. rev-vdW-DF2 made the structures and vibrations, from starts that learned potentials proposed, and r²SCAN+rVV10, optB88-vdW and RPBE are single points on those structures. optB88-vdW is close kin to rev-vdW-DF2, so their agreement shows little. RPBE has no dispersion, so it binds large fragments too weakly, to the slab and to each other. A star marks what is adsorbed. Energies are electronic, with no zero-point energy unless they say so. PET-MAD ran with D3 dispersion. The slab is Co64Si64, with its lowest 64 atoms held, in a cell of 1.56 nm² by 27.5 Å, with a dipole correction. Its k-mesh is 2×2 shifted for structures and 2×2 shifted for energies, which are extrapolated from a Gaussian smearing of 0.2 eV. Each energy had a search for lower electronic states. rev-vdW-DF2's also tested for a magnet, and the other methods have spin only where it found one. In a bond or a structure the slab's atoms are marked (s) and the layer's (l), and z is from the slab's highest atom under the layer alone. Atoms count as bonded within 1.22 times the sum of their covalent radii plus 0.1 Å, and hollows of different stacking aren't told apart. Wavenumbers are with the slab held still, so by the reduced mass the stretch of a bond to one of its atoms is too low, by up to about half where that atom is much the lighter. The layer is held still too, so the stretch of a heavy atom's bond to one of its light atoms can be several times too low. The layer's copies are spectators, and whatever the equation names is added to them. Every structure has that same count, which stay whole on the slab but are arranged anew, and its energy is taken against the layer alone, as its own search arranged it, which needn't be the lowest way. What is added can squeeze the spectators into the rest of a small cell, which can cost more than on a wide face at this coverage. Only a metal atom that is added, bare or in a complex, may bond to spectators, and not if one of its ligands is their like. Any other bond to one counts as another species, and so as another step. Whether such a layer would form, or last at a process's temperature, isn't tested here. Each reactant and product is at its lowest found, in a cell of its own with the whole layer. But Si3H8* was sought by landing the free molecule, so a lower form may lie behind a barrier. A path may pass through such a form, and the values still count from the given one.", "the_layer_alone_in_rev-vdW-DF2": {"copies_by_their_bonds": {"C to 1 Co (×2); C to 1 Si": 3}}, "search": "The learned potential PET-MAD began 18 scans and 40 guesses with the bonds half made, tried tops in 80 further arrangements of the spectators, and refined the lowest. DFT tried 3 of its lowest paths, and a lower one may exist. Moves between sites, of the spectators too, are taken to be faster than the step.", "known_errors": ["Against 15 barriers of small molecules on Ru, Rh, Ir and NiAl, derived from measurements (three are those of functionals that match molecular beams, one of them RPBE), the mean absolute error was 0.41 eV (46% of the mean size) in rev-vdW-DF2, 0.50 (55%) in r²SCAN+rVV10, 0.35 (39%) in optB88-vdW and 0.16 (18%) in RPBE. On average rev-vdW-DF2 put the 7 from the gas 0.56 eV (77%) too low, the 5 splittings on the surface 0.29 eV (31%) too low and the 3 recombinations 0.28 eV (22%) too high. In rev-vdW-DF2, 29 differences between them of over 0.2 eV (0.87 on average) were 58% off, and 86% had the right sign. So rev-vdW-DF2 missed our pass mark (0.2 eV and 25%, with differences under 50% off and 85% right in sign). RPBE met it. Trends between faces are barely tested. No measured case had a halogen, a precursor or a large ligand, or was on Mo or a silicide.", "That check is of clean faces. Among spectators only two values were checked, water's binding among O on Ru and CO's barrier to burning among O on Rh (with 0.44 of a layer, against the measured 0.5), and the mean absolute error was 0.18 eV (20% of the mean size) in rev-vdW-DF2, 0.33 (37%) in r²SCAN+rVV10, 0.18 (21%) in optB88-vdW and 0.27 (30%) in RPBE. These are too few for a pass.", "A lower arrangement may exist. A fragment that is no step's reactant has seldom had such a start.", "Of 161 random states and tops on covered faces, a search twice as long from another seed found one lower by over 0.1 eV for 29 (18%), by 1.12 eV at most, and only a higher one for 25. It found one for 1 of the 2 that had none.", "In 14 random cases with no spin in the narrower cells, VASP's r²SCAN+rVV10 gave the saddles' heights over their two ends within 0.008 eV of this program's on average (1.0% of their mean size), and 0.04 eV at worst."], "outcome": "The top is a saddle that was converged on DFT's forces, with a negative curvature along its mode. DFT relaxations from its two sides gave the structures before and after it. Those could stop at 0.05 eV/Å, so either may be a shelf and no true minimum.", "top_above_the_reactants_eV": {"covered": {"rev-vdW-DF2": 0.48, "r²SCAN+rVV10": 0.54, "optB88-vdW": 0.48, "RPBE": 0.11, "range": "0.43 eV, 107% of their mean size (0.06 eV without RPBE)"}, "clean": {"rev-vdW-DF2": 0.22, "r²SCAN+rVV10": 0.34, "optB88-vdW": 0.22, "RPBE": 0.21}}, "top_above_the_free_molecule_eV": {"covered": {"rev-vdW-DF2": -2.43, "r²SCAN+rVV10": -2.84, "optB88-vdW": -2.16, "RPBE": -1.14, "range": "1.70 eV, 79% of their mean size (0.68 eV without RPBE)", "signs": "agree"}, "clean": {"rev-vdW-DF2": -3.25, "r²SCAN+rVV10": -3.67, "optB88-vdW": -2.94, "RPBE": -1.89}}, "top_above_the_products_eV": {"covered": {"rev-vdW-DF2": 1.06, "r²SCAN+rVV10": 1.23, "optB88-vdW": 0.98, "RPBE": 0.63, "range": "0.60 eV, 62% of their mean size (0.25 eV without RPBE)"}}, "reaction_energy_eV": {"covered": {"rev-vdW-DF2": -0.59, "r²SCAN+rVV10": -0.69, "optB88-vdW": -0.5, "RPBE": -0.52, "range": "0.19 eV, 33% of their mean size (0.19 eV without RPBE)", "signs": "agree"}}, "rise_of_the_top_from_the_clean_face_eV": {"rev-vdW-DF2": 0.82, "r²SCAN+rVV10": 0.82, "optB88-vdW": 0.77, "RPBE": 0.75, "range": "0.07 eV, 9% of their mean size (0.05 eV without RPBE)", "signs": "agree"}, "entrance": "PET-MAD pressed the molecule through the layer onto the slab and lifted it off in several ways, and DFT relaxed only the highest point of the lowest one or two, with the height of its centre held and springs that keep its bonds from stretching far, which can raise it. A point whose layer then moved by over 0.8 Å is passed over, so the easiest way in may be lower. It lay 5.8 Å from the slab, and at -0.17 eV against the free molecule in rev-vdW-DF2. So no clear barrier over the gas was seen, but the potential may hide one further in. The layer moved by up to 0.4 Å in that relaxation, so a point further in may lie higher.", "rates": {"about": "By transition-state theory, at kT/h over the highest in free energy of the top and the two sides, with no tunnelling, diffusion or count of equivalent paths. Where two fragments meet, a constant is per site, and is to be multiplied by both coverages. The adsorbate's atoms vibrate harmonically on a rigid slab, with imaginary modes and those under 50 cm⁻¹ raised to that, which understates the entropy of what is loosely bound. They leave out the layer's own vibrations and the entropy of its arrangements.", "°C": [200, 300, 400], "forward": {"rev-vdW-DF2_zero_point_change_to_the_top_eV": -0.09, "rev-vdW-DF2_prefactor_over_the_top_at_300_°C_per_s": "1.5e+13", "log10_rate_constant_per_s": {"rev-vdW-DF2": [9.0, 9.8, 10.4], "r²SCAN+rVV10": [8.3, 9.2, 9.9], "optB88-vdW": [9.0, 9.8, 10.4], "RPBE": [12.9, 13.0, 13.1], "range": [4.6, 3.8, 3.2], "range_without_RPBE": [0.7, 0.6, 0.5]}}, "backward": {"rev-vdW-DF2_zero_point_change_to_the_top_eV": -0.05, "rev-vdW-DF2_prefactor_over_the_top_at_300_°C_per_s": "1.8e+13", "log10_rate_constant_per_s": {"rev-vdW-DF2": [2.4, 4.3, 5.7], "r²SCAN+rVV10": [0.6, 2.8, 4.4], "optB88-vdW": [3.3, 5.1, 6.3], "RPBE": [7.0, 8.1, 9.0], "range": [6.4, 5.3, 4.6], "range_without_RPBE": [2.7, 2.3, 1.9]}}, "from_the_gas": {"about": "Of an ideal gas that is trapped at every collision, and then either leaves or takes this step, on 15 sites a nm². It assumes a free way to where the path begins, which may be a ready hole in the layer, so the real chance may be orders of magnitude lower.", "collisions_per_site_and_s_at_10_Pa": [8400.0, 7600.0, 7000.0], "log10_chance_per_collision_if_the_way_in_is_free": {"rev-vdW-DF2": [0.0, 0.0, 0.0], "r²SCAN+rVV10": [0.0, 0.0, 0.0], "optB88-vdW": [0.0, 0.0, 0.0], "RPBE": [0.0, 0.0, 0.0], "range": [0.0, 0.0, 0.0], "range_without_RPBE": [0.0, 0.0, 0.0]}}}, "in_rev-vdW-DF2": {"apart": {"Si3H8*": "Si to 1 Co; H to 1 Co (×3); Si to 1 Co and 1 Si (×2)", "H*": "H to 1 Co", "SiH3SiH2SiH2*": "Si to 2 Co and 2 Si; H to 1 Co (×3); Si to 1 Co and 1 Si (×2)"}, "along_the_path": {"before": {"eV_against_the_top_on_the_structures_mesh": -0.25, "parting_Si8–H11_Å": 1.76, "bonded": "Si to 1 Co; H to 1 Co (×3); Si to 1 Co and 1 Si (×2)"}, "top": {"eV_against_the_top_on_the_structures_mesh": 0.0, "parting_Si8–H11_Å": 2.52, "bonded": "Si to 1 Co; H to 1 Co (×3); Si to 1 Co and 1 Si (×2)"}, "after": {"eV_against_the_top_on_the_structures_mesh": -0.03, "parting_Si8–H11_Å": 2.85, "bonded": "Si to 1 Co; H to 1 Co (×2); Si to 1 Co and 1 Si (×2); H to 2 Co"}}, "at_the_top": {"bonds_to_the_slab_Å": {"Si1–Co(s)": [2.3], "H3–Co(s)": [1.51], "Si5–Co(s)": [2.3], "Si5–Si(s)": [2.43], "H7–Co(s)": [1.53], "Si8–Co(s)": [2.23], "Si8–Si(s)": [2.42], "H11–Co(s)": [1.55]}, "own_bonds_Å": {"Si1–H2": 1.51, "Si1–H3": 1.88, "Si1–H4": 1.52, "Si1–Si5": 2.39, "Si5–H6": 1.51, "Si5–H7": 1.83, "Si5–Si8": 2.66, "Si8–H9": 1.5, "Si8–H10": 1.5}, "bader_charge_e": -0.17, "bader_charges_e": {"Si1": 1.56, "Si5": 0.8, "Si8": 1.4}, "work_function_eV": {"the_layer_alone": 4.06, "with_it": 4.18}, "wavenumbers_cm-1": "483i 127 137 165 177 237 243 292 319 332 384 399 417 458 481 514 556 573 625 662 682 772 848 895 900 1689 1808 1876 2013 2033 2073 2087 2123", "to_the_nearest_spectators_Å": ["H9–H(l) 2.03", "H3–H(l) 2.54", "Si1–H(l) 2.74"], "structure_Å": "Si1 0.00 0.00 1.96; H2 0.53 -1.22 2.67; H3 -1.61 -0.76 1.35; H4 -0.82 0.68 3.04; Si5 1.88 1.47 1.84; H6 2.25 1.95 3.22; H7 2.11 3.22 1.38; Si8 4.25 0.26 1.86; H9 3.94 -0.67 3.00; H10 4.73 1.56 2.42; H11 6.44 -0.35 0.74; Co(s) -1.08 -0.43 -0.03; Si(s) 2.95 0.60 -0.16; Co(s) 1.92 2.75 -0.07; Co(s) 5.14 -0.38 -0.09; H(l) 3.46 -2.63 2.78; H(l) -2.70 -2.55 2.77; H(l) -2.41 1.28 2.18"}}, "notes": ["Some of the clean face's values are from a cell of another width.", "The clean face's top is no saddle."], "doubts": ["Some of these results are doubtful; see the notes after them."], "notes_on_the_results": {"doubts": ["On PET-MAD 27 of 56 starts of Si3H8* broke up, so it may split where it reaches the slab, as most of those starts put it in a ready hole in the layer. Its state is only the lowest that stayed whole.", "In rev-vdW-DF2 2 of 4 starts of Si3H8* on the clean face didn't stay as they were. The lowest of those became SiH3SiH2SiH2* + H*, 0.19 eV above the given state, which may be short-lived.", "On PET-MAD 58 of 112 starts of Si3H8* on the clean face broke up, so it may split as it lands. Its state is only the lowest that stayed whole.", "In rev-vdW-DF2 1 of 3 starts of SiH3SiH2SiH2* on the clean face didn't stay as they were. The lowest of those became SiH3SiHSiH2* + H*, 0.14 eV above the given state, which may be short-lived.", "In rev-vdW-DF2 the minimum just after the top is shallow, and lies about 1.03 eV above the products' own states. The way on from there wasn't followed, so the barrier may be too low."]}, "run_times": ["a search for a fragment's layers with the learned potential PET-MAD (288 atoms): 15,707 s on 16 vCPUs (AMD EPYC).", "anneals by molecular dynamics, and relaxations with a learned potential, and not DFT (176 atoms): 137 s on one shared H100.", "relaxations with a learned potential, and not DFT (176 atoms): 2 s on one shared H100.", "rev-vdW-DF2 relaxation of a slab in our DFT code, 4 runs (176 atoms): 297 to 622 s each on 16 vCPUs (AMD EPYC).", "rev-vdW-DF2 single point on a slab in our DFT code, with a search for lower electronic states, 3 runs (176 to 187 atoms): 63 to 3,667 s each on 16 vCPUs (AMD EPYC).", "a search for a fragment's poses with the learned potential PET-MAD (139 atoms): 1,536 s on 16 vCPUs (AMD EPYC).", "a search for a step's saddles with the learned potential PET-MAD, 2 runs (139 to 187 atoms): 1,821 to 3,888 s each on 16 vCPUs (AMD EPYC, Intel Xeon).", "a search for a fragment's poses among spectators with the learned potential PET-MAD (187 atoms): 2,033 s on 16 vCPUs (Intel Xeon).", "rev-vdW-DF2 search for a saddle and its ends in our DFT code, with the learned potential PET-MAD choosing the steps (187 atoms): 2,260 s on 16 vCPUs (AMD EPYC).", "r²SCAN+rVV10 single point on a slab in our DFT code, with a search for lower electronic states, 2 runs (176 to 187 atoms): 327 to 403 s each on 16 vCPUs (AMD EPYC, Intel Xeon).", "optB88-vdW single point on a slab in our DFT code, with a search for lower electronic states, 2 runs (176 to 187 atoms): 66 to 109 s each on 16 vCPUs (AMD EPYC).", "RPBE single point on a slab in our DFT code, with a search for lower electronic states, 2 runs (176 to 187 atoms): 72 to 125 s each on 16 vCPUs (AMD EPYC, Intel Xeon).", "rev-vdW-DF2 force constants of an adsorbate by finite differences in our DFT code, 2 runs (187 atoms): 1,638 to 1,893 s each on 16 vCPUs (Intel Xeon)."]}